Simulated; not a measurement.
{"formula": "Sc6Ag3Zn", "space_group": "P2_1/m", "property": "orbital make-up of the electronic states", "method": {"name": "r²SCAN, with Löwdin's projections of the states", "program": "our DFT code", "known_error": "In our tests on 61 crystals, our DFT code and VASP agreed within 0.05 eV on a centre and 1 point on a share nine times in ten, but another choice of orbitals often changes a share by 10 to 60% of itself, and typically moves a centre by 0.1 eV, or by 0.3 for an early metal's d and 0.7 for a metal's p."}, "notes": ["Our DFT code projects the states on free atoms' orbitals, made orthogonal by Löwdin's method, and our own script averages over energy, so counts and shares are approximate.", "A shell's centre is the mean energy of the middle 80% of its filled states, over all its element's atoms, and its marks are the means around their 10% and 90% points. Its count includes its share of the bonds, so a formally empty shell has one too.", "In our tests against measurement (in arXiv:1505.05245 and arXiv:2007.11150), r²SCAN put the d states of Zn and Cd 1.6 to 3.2 eV too high.", "Energies are from the Fermi level, and states are counted down to −12 eV, or −17 for Sc 3d and Zn 3d. A shell may have gaps between its marks, so its centre is a mean and needn't be a level. Weight in a distant band can pull a mark far out, and the centre too.", "Densities of states are of both spins, and are converged to about 5%, except beside narrow peaks and in dips. Those at the Fermi level are averaged over about 0.1 eV, so beside a steep edge they take in its tail.", "The rest of the states lies in shells that aren't named, such as most elements' outer s, or in no orbital, as between the atoms. Most metals' empty p shells aren't projected on, so their neighbours' counts and shares take in part of that weight.", "The d shell of Sc is wide enough to take in part of the neighbours' states, so its weight in the filled states and at the Fermi level can be too high."], "structure": {"cell": {"a": 8.268, "b": 4.884, "c": 10.778, "beta": 109.72}, "sites": [["Sc", "2e", 0.0141, 0.25, 0.4043], ["Sc", "2e", 0.2549, 0.25, 0.0067], ["Sc", "2e", 0.3791, 0.25, 0.3454], ["Sc", "2e", 0.3791, 0.25, 0.6291], ["Sc", "2e", 0.6481, 0.25, 0.1747], ["Sc", "2e", 0.835, 0.25, 0.8197], ["Ag", "2e", 0.1108, 0.25, 0.7268], ["Ag", "2e", 0.7319, 0.25, 0.5307], ["Ag", "2e", 0.9667, 0.25, 0.1213], ["Zn", "2e", 0.5503, 0.25, 0.8984]], "relaxed_in": "r²SCAN", "starting_structure": "a calculated one from the Alexandria database"}, "values": {"filled_shells": {"Sc 3d": {"electrons_per_atom": 1.9, "centre_eV": -1.33, "lower_mark_eV": -4.5, "upper_mark_eV": -0.2}, "Ag 4d": {"electrons_per_atom": 9.7, "centre_eV": -5.3, "lower_mark_eV": -5.8, "upper_mark_eV": -4.8}, "Zn 3d": {"electrons_per_atom": 9.9, "centre_eV": -7.28, "lower_mark_eV": -7.3, "upper_mark_eV": -7.2}}, "states_at_the_fermi_level_per_eV_per_atom": 0.79, "mean_states_per_eV_per_atom_in_ranges_from_the_fermi_level": {"−1.5 to 0 eV": 0.74, "−0.3 to 0 eV": 0.92, "0 to 0.3 eV": 0.71, "0 to 1.5 eV": 1.15}, "shares_at_the_fermi_level_percent": {"Sc 3d": 74, "Ag 4d": 2, "the rest": 23}, "states_at_the_fermi_level_per_eV_per_atom_of_its_element": {"Sc 3d": 0.98, "Ag 4d": 0.062, "Zn 3d": 0.015}}, "ground_state": {"method": "r²SCAN", "program": "our DFT code", "energy_above_hull_meV_per_atom": 51, "magnetic_order": "none"}, "notes_on_the_results": {"notes": ["Within 1.5 eV of the Fermi level the density of states, per eV and atom and averaged over about 0.1 eV, is highest (1.55) at +0.50 eV. Within 1.5 eV of the Fermi level it is lowest (0.40) at the lower end of that range."]}, "run_times": {"this_property": ["Our DFT code, r²SCAN single point with density of states (20 atoms, 140 k-points, 882-point k-mesh for the density of states): 79 s on 16 vCPUs (AMD EPYC)."]}}